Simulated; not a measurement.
{"formula": "BaMg2AuGa", "space_group": "I4mm", "property": "relaxed structure and formation energy", "method": {"name": "r²SCAN", "program": "our DFT code", "known_error": "On alloys and other crystals with few anions or none in our tests, it missed measured formation enthalpies by 0.05 eV per atom and volumes by 1.5% on average. Its competing phases and elements may have used any of our builds. Put on one zero, their energies agreed within 0.13 meV per atom in nine of ten, but about one magnetic run in fifty ended in another state."}, "notes": ["A learned potential took the relaxation's first steps, and DFT finished it. No distortion of lower symmetry was looked for, except any that an order of spins or orbitals brings, so the crystal may be unstable against one.", "The values with spin–orbit coupling rest on a further run, with no atom moved. All the others leave it out. In our tests on six compounds, our DFT code and VASP differed by 0.01 eV per atom on average in the coupling's effect on the formation energy.", "The hull is built from a list of measured and predicted phases of these elements, in the same method. Most of those were relaxed by a learned potential and then loosely by DFT, which in a few left the potential's cell as it was.", "In our tests the cohesive energies of 22 transition metals missed by 0.4 eV per atom on average, and a compound carries its elements' errors in proportion.", "The states at the Fermi level are averaged over about 0.1 eV.", "The formation energy is relative to bcc Ba, hcp Mg, fcc Au and α-Ga.", "Our list of phases has no other structure of this formula, so none was compared."], "values": {"formation_energy_eV_per_atom": -0.493, "energy_above_hull_meV_per_atom": 44, "cohesive_energy_eV_per_atom": 2.84, "band_gap_eV": 0.0, "states_at_fermi_level_per_eV_per_atom": 0.73, "unenhanced_sommerfeld_coefficient_mJ_per_K2_per_mol_of_atoms": 1.72, "density_g_per_cm3": 5.9, "volume_Å3_per_atom": 25.46, "magnetic_order": "none", "formation_energy_with_spin_orbit_eV_per_atom": -0.504, "band_gap_with_spin_orbit_eV": 0.0, "states_at_fermi_level_with_spin_orbit_per_eV_per_atom": 0.67, "dimensions_of_bonding": 3, "is_polar": true, "nearest_neighbours_Å": {"Au–Ga": 2.63, "Mg–Au": 2.82, "Ba–Ga": 3.58}, "neighbours": {"Ba": "4 Ga at 3.58 Å, 4 Au at 3.62 Å and 8 Mg (4 at 3.65 and 4 at 3.74 Å)", "Mg": "2 Au at 2.82 Å, 2 Ga at 2.82 Å, 4 Mg at 3.35 Å and 4 Ba (2 at 3.65 and 2 at 3.74 Å) [distorted cuboctahedron]", "Au": "1 Ga at 2.63 Å, 4 Mg at 2.82 Å and 4 Ba at 3.62 Å", "Ga": "1 Au at 2.63 Å, 4 Mg at 2.82 Å and 4 Ba at 3.58 Å"}, "lowest_mixture_of_other_formulas": [{"formula": "BaMg4Au2", "space_group": "P4_2/mnm", "share_of_atoms": 0.7, "formation_energy_eV_per_atom": -0.519, "structure_is_from": "Alexandria"}, {"formula": "BaGa2", "space_group": "P6/mmm", "share_of_atoms": 0.3, "formation_energy_eV_per_atom": -0.577, "structure_is_from": "the Materials Project"}], "energy_above_that_mixture_meV_per_atom": 44}, "structure": {"cell": {"a": 4.736, "c": 11.351}, "sites": [["Ba", "2a", 0, 0, 0], ["Mg", "4b", 0, 0.5, 0.2451], ["Au", "2a", 0, 0, 0.3794], ["Ga", "2a", 0, 0, 0.6107]], "relaxed_in": "r²SCAN", "before_relaxation": {"source": "a calculated one from the Open Quantum Materials Database", "space_group": "I4mm", "cell": {"a": 4.656, "c": 12.008}, "sites": [["Ba", "2a", 0, 0, 0], ["Mg", "4b", 0, 0.5, 0.2483], ["Au", "2a", 0, 0, 0.3828], ["Ga", "2a", 0, 0, 0.6094]]}}, "notes_on_the_results": {"notes": ["No moments survive from a start with parallel spins. The first, coarse run had moments, which died in the relaxation."]}, "run_times": {"relaxation_and_ground_state": ["The learned potential PET-MAD, first guess at the structure, which DFT may not use (5 atoms): 12 s on 4 vCPUs (Intel Xeon).", "Our DFT code, r²SCAN single point, 4 runs (5 atoms): from 8 s (243 k-points, light settings) to 15 s (864 k-points) on 4 vCPUs (AMD EPYC), summing to 43 s.", "Our DFT code, r²SCAN relaxation, 2 runs (5 atoms, 288 k-points, spin-polarised, 6 steps): 39 to 46 s each on 4 vCPUs (AMD EPYC).", "Our DFT code, r²SCAN single point with band energies (5 atoms, 400 k-points, bands at 153 k-points): 19 s on 4 vCPUs (AMD EPYC).", "Our DFT code, r²SCAN single point with density of states (5 atoms, 147 k-points, 1,176-point k-mesh for the density of states): 18 s on 4 vCPUs (AMD EPYC).", "Our DFT code, r²SCAN+SOC single point with density of states (5 atoms, 147 k-points, 1,176-point k-mesh for the density of states): 15 s on 16 vCPUs (AMD EPYC).", "Together these used 16 vCPU-minutes."]}}